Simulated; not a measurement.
{"formula": "Pt3AgB", "space_group": "R-3m", "property": "relaxed structure and formation energy", "method": {"name": "r²SCAN", "program": "our DFT code", "known_error": "On alloys and other crystals with few anions or none in our tests, it missed measured formation enthalpies by 0.05 eV per atom and volumes by 1.5% on average. Its competing phases and elements may have used any of our builds. Put on one zero, their energies agreed within 0.13 meV per atom in nine of ten, but about one magnetic run in fifty ended in another state."}, "notes": ["A learned potential took the relaxation's first steps, and DFT finished it. No distortion of lower symmetry was looked for, except any that an order of spins or orbitals brings, so the crystal may be unstable against one.", "The values with spin–orbit coupling rest on a further run, with no atom moved. All the others leave it out. In our tests on six compounds, our DFT code and VASP differed by 0.01 eV per atom on average in the coupling's effect on the formation energy.", "The hull is built from a list of measured and predicted phases of these elements, in the same method. Most of those were relaxed by a learned potential and then loosely by DFT, which in a few left the potential's cell as it was.", "In our tests the cohesive energies of 22 transition metals missed by 0.4 eV per atom on average, and a compound carries its elements' errors in proportion.", "The states at the Fermi level are averaged over about 0.1 eV.", "The formation energy is relative to fcc Pt, fcc Ag and α-rhombohedral B."], "structure": {"cell": {"a": 5.66, "c": 15.687}, "sites": [["Pt", "18h", 0.165, 0.835, 0.4231], ["Ag", "6c", 0, 0, 0.0896], ["B", "6c", 0, 0, 0.3319]], "relaxed_in": "r²SCAN", "before_relaxation": {"source": "a calculated one from the Alexandria database", "space_group": "R-3m", "cell": {"a": 5.708, "c": 15.828}, "sites": [["Pt", "18h", 0.1649, 0.8351, 0.4231], ["Ag", "6c", 0, 0, 0.0899], ["B", "6c", 0, 0, 0.3319]]}}, "values": {"formation_energy_eV_per_atom": -0.239, "energy_above_hull_meV_per_atom": 18, "cohesive_energy_eV_per_atom": 5.46, "band_gap_eV": 0.0, "states_at_fermi_level_per_eV_per_atom": 0.4, "unenhanced_sommerfeld_coefficient_mJ_per_K2_per_mol_of_atoms": 0.94, "density_g_per_cm3": 16.11, "volume_Å3_per_atom": 14.51, "magnetic_order": "none", "formation_energy_with_spin_orbit_eV_per_atom": -0.211, "band_gap_with_spin_orbit_eV": 0.0, "states_at_fermi_level_with_spin_orbit_per_eV_per_atom": 0.39, "dimensions_of_bonding": 3, "is_polar": false, "nearest_neighbours_Å": {"Pt–B": 2.16, "Ag–Ag": 2.81}, "neighbours": {"Pt": "2 B at 2.16 Å (98° apart), 7 Pt at 2.80 to 2.90 Å and 3 Ag (2 at 2.83 and 1 at 2.92 Å)", "Ag": "1 Ag at 2.81 Å and 9 Pt (6 at 2.83 and 3 at 2.92 Å)", "B": "6 Pt at 2.16 Å [BPt₆ trigonal prism]"}, "lowest_mixture_of_other_formulas": [{"formula": "Pt2B", "space_group": "Pnnm", "share_of_atoms": 0.6, "formation_energy_eV_per_atom": -0.285, "structure_is_by_analogy": true}, {"formula": "PtAg", "space_group": "R-3m", "share_of_atoms": 0.4, "formation_energy_eV_per_atom": -0.082, "structure_is_from": "the Materials Project"}], "energy_above_that_mixture_meV_per_atom": -36}, "notes_on_the_results": {"notes": ["The crystal lies 18 meV per atom above another structure of this formula, one from OQMD in space group C2/m. That structure has a formation energy of −0.258 eV per atom and 14.5 Å³ per atom, and is listed with 10 atoms in its primitive cell. On its own mesh of k-points, that structure's gap is zero in r²SCAN.", "No lower state came from starting with parallel spins."]}, "run_times": {"relaxation_and_ground_state": ["The learned potential PET-MAD, first guess at the structure, which DFT may not use (10 atoms): 13 s on 4 vCPUs (Intel Xeon).", "Our DFT code, r²SCAN single point, 5 runs (10 atoms): from 12 s (245 k-points, light settings) to 30 s (9×9×9 k-mesh) on 4 vCPUs (Intel Xeon), summing to 1.7 min.", "Our DFT code, r²SCAN relaxation (10 atoms, 320 k-points, 6 steps): 12 s on 16 vCPUs (Intel Xeon).", "Our DFT code, r²SCAN single point with band energies (10 atoms, 7×7×7 k-mesh, bands at 189 k-points): 23 s on 16 vCPUs (Intel Xeon).", "Our DFT code, r²SCAN single point with density of states (10 atoms, 5×5×5 k-mesh, 10×10×10 k-mesh for the density of states): 32 s on 4 vCPUs (Intel Xeon).", "Our DFT code, r²SCAN+SOC single point with density of states (10 atoms, 5×5×5 k-mesh, 10×10×10 k-mesh for the density of states): 26 s on 16 vCPUs (Intel Xeon).", "Together these used 26 vCPU-minutes."]}}